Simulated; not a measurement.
{"step": "CH2NH* → CH2* + NH*", "face": "Ni₂Al₃(10-11)", "about": "Part of a network of reactions for the thermal atomic layer deposition of Ni2Al3 on itself. The slab was cut from the crystal at rev-vdW-DF2's lattice (a = 4.023, c = 4.895 Å), and is 8.5 Å thick, with its lowest 56% of atoms held and Al outermost. In rev-vdW-DF2 it had the lowest surface energy of 27 endings of 9 low-index faces that aren't polar, each in its smallest cell, at chemical potentials midway between those of the film's equilibria with its two neighbouring solids. In rev-vdW-DF2's tests of this slab with Cl, CO and an adatom, a finer k-mesh than the energies' moved an energy of adsorption by up to 0.01 eV (0.9%), a wider cell (where the site was the same) by 0.01 eV (0.9%), and more held layers by 0.04 eV (2.9%), where the percentages are of those energies' mean size.", "method": "Plane-wave PAW DFT in our DFT code. rev-vdW-DF2 made the structures and vibrations, from starts that learned potentials proposed, and r²SCAN+rVV10, optB88-vdW and RPBE are single points on those structures. optB88-vdW is close kin to rev-vdW-DF2, so their agreement shows little, and RPBE has no dispersion, so it binds large fragments too weakly. A star marks what is adsorbed. Each fragment is alone in its cell on a clean face, where a film that grows is crowded and rough. Energies are electronic, with no zero-point energy unless they say so. The slab is Al60Ni30, with its lowest 50 atoms held, in a cell of 1.21 nm² by 25 Å, with a dipole correction. Its k-mesh is 2×2 shifted for structures and 3×3 for energies, which are extrapolated from a Gaussian smearing of 0.2 eV. Each energy had a search for lower electronic states. rev-vdW-DF2's also tested for a magnet, and the other methods have spin only where it found one. Wavenumbers are with the slab held still, so by the reduced mass the stretch of a bond to one of its atoms is too low, by up to about half where that atom is much the lighter. Reactants and products are each at their lowest found, and apart, from runs that aren't among those timed here. Free molecules and solids were relaxed in rev-vdW-DF2 too, in cells and meshes of their own, and each method has one cutoff for them and the slab. Atoms count as bonded within 1.22 times the sum of their covalent radii plus 0.1 Å, and hollows of different stacking aren't told apart.", "search": "The learned potential PET-MAD began 18 scans and 40 guesses with the bonds half made, and refined the lowest, which it also tried at 24 other places. Another learned potential climbed from 32 copies of the lowest tops. DFT tried 4 of the lowest paths, and a lower one may exist. Moves between sites and conformers are taken to be faster than the step. One calculator jumped between all these structures, which is the likely cause of any warning on its trajectory's energy.", "known_errors": ["Against 15 barriers of small molecules on Ru, Rh, Ir and NiAl, derived from measurements (three are those of functionals that match molecular beams, one of them RPBE), the mean absolute error was 0.41 eV (46% of the mean size) in rev-vdW-DF2, 0.50 (55%) in r²SCAN+rVV10, 0.35 (39%) in optB88-vdW and 0.16 (18%) in RPBE. On average rev-vdW-DF2 put the 7 from the gas 0.56 eV (77%) too low, the 5 splittings on the surface 0.29 eV (31%) too low and the 3 recombinations 0.28 eV (22%) too high. In rev-vdW-DF2, 29 differences between them of over 0.2 eV (0.87 on average) were 58% off, and 86% had the right sign. So rev-vdW-DF2 missed our pass mark (0.2 eV and 25%, with differences under 50% off and 85% right in sign). RPBE met it. Trends between faces are barely tested. No measured case had a halogen, a precursor or a large ligand, or was on Mo or a silicide.", "A random 162 steps were searched again on PET-MAD alone, about three times as hard and from another seed. In rev-vdW-DF2 its top was over 0.1 eV lower (about 14% of a typical barrier) in 24, and that much higher in 11. Only 10 of the lower ones were converged saddles that lead to the products, and those were at most 0.5 eV lower.", "As a test of the program alone, VASP made r²SCAN+rVV10 single points on the same structures for 1099 steps of smaller fragments without spin. Its barriers differed from our DFT code's by a mean 0.004 eV (0.6% of their mean size), and by at most 0.03."], "outcome": "The top is a saddle that was converged on DFT's forces, with a negative curvature along its mode. DFT relaxations from its two sides gave the structures before and after it. Those could stop at 0.05 eV/Å, so either may be a shelf and no true minimum.", "top_above_the_reactants_eV": {"rev-vdW-DF2": 1.38, "r²SCAN+rVV10": 1.45, "optB88-vdW": 1.33, "RPBE": 1.45, "range": "0.12 eV, 9% of their mean size (0.12 eV without RPBE)"}, "top_above_the_free_molecule_eV": {"rev-vdW-DF2": -1.24, "r²SCAN+rVV10": -1.35, "optB88-vdW": -1.35, "RPBE": -0.58, "range": "0.77 eV, 68% of their mean size (0.11 eV without RPBE)", "signs": "agree"}, "reaction_energy_eV": {"rev-vdW-DF2": -0.81, "r²SCAN+rVV10": -0.91, "optB88-vdW": -0.88, "RPBE": -0.79, "range": "0.12 eV, 14% of their mean size (0.10 eV without RPBE)", "signs": "agree"}, "rates": {"about": "By transition-state theory, at kT/h over the highest in free energy of the top and the two sides, with no tunnelling, diffusion or count of equivalent paths. Where two fragments meet, a constant is per site, and is to be multiplied by both coverages. The adsorbate's atoms vibrate harmonically on a rigid slab, with imaginary modes and those under 50 cm⁻¹ raised to that, which understates the entropy of what is loosely bound.", "°C": [200, 300, 400], "forward": {"rev-vdW-DF2_zero_point_change_to_the_top_eV": -0.13, "rev-vdW-DF2_prefactor_over_the_top_at_300_°C_per_s": "1.8e+13", "log10_rate_constant_per_s": {"rev-vdW-DF2": [-0.2, 2.2, 4.0], "r²SCAN+rVV10": [-1.0, 1.6, 3.4], "optB88-vdW": [0.3, 2.7, 4.4], "RPBE": [-0.9, 1.7, 3.5], "range": [1.3, 1.1, 1.0], "range_without_RPBE": [1.3, 1.1, 1.0]}}, "backward": {"rev-vdW-DF2_zero_point_change_to_the_top_eV": -0.03, "rev-vdW-DF2_prefactor_over_the_top_at_300_°C_per_s": "1.3e+13", "log10_rate_constant_per_s": {"rev-vdW-DF2": [-10.0, -5.9, -3.0], "r²SCAN+rVV10": [-11.8, -7.4, -4.3], "optB88-vdW": [-10.1, -6.0, -3.1], "RPBE": [-10.4, -6.3, -3.3], "range": [1.8, 1.5, 1.3], "range_without_RPBE": [1.8, 1.5, 1.3]}}, "from_the_gas": {"about": "Of an ideal gas that is trapped at every collision, and then either leaves or takes this step, on 15 sites a nm².", "collisions_per_site_and_s_at_10_Pa": [15000.0, 14000.0, 13000.0], "log10_chance_per_collision": {"rev-vdW-DF2": [0.0, 0.0, 0.0], "r²SCAN+rVV10": [0.0, 0.0, 0.0], "optB88-vdW": [0.0, 0.0, 0.0], "RPBE": [0.0, 0.0, -0.1], "range": [0.0, 0.0, 0.1], "range_without_RPBE": [0.0, 0.0, 0.0]}}}, "in_rev-vdW-DF2": {"apart": {"CH2NH*": "C to 1 Al; N to 2 Al", "CH2*": "C to 2 Al", "NH*": "N to 3 Al"}, "along_the_path": {"before": {"eV_against_the_top_on_the_structures_mesh": -1.26, "parting_C1–N4_Å": 1.52, "bonded": "C to 1 Al; N to 2 Al"}, "top": {"eV_against_the_top_on_the_structures_mesh": 0.0, "parting_C1–N4_Å": 2.24, "bonded": "C to 2 Al; N to 2 Al"}, "after": {"eV_against_the_top_on_the_structures_mesh": -2.29, "parting_C1–N4_Å": 3.33, "bonded": "C to 2 Al; N to 4 Al"}}, "at_the_top": {"bonds_to_the_slab_Å": {"C1–Al(s)": [2.0, 2.45], "N4–Al(s)": [1.85, 1.9]}, "own_bonds_Å": {"C1–H2": 1.1, "C1–H3": 1.1, "N4–H5": 1.02}, "bader_charge_e": -2.1, "bader_charges_e": {"C1": -0.83, "H2": 0.01, "H3": 0.02, "N4": -1.66, "H5": 0.36}, "work_function_eV": {"clean": 3.87, "with_it": 3.78}, "largest_move_of_a_slab_atom_Å": 0.48, "wavenumbers_cm-1": "398i 165 173 426 462 519 552 583 679 799 826 1321 2950 3025 3400", "structure_Å": "C1 0.00 0.00 1.90; H2 -0.86 0.17 2.56; H3 0.93 0.01 2.49; N4 0.46 2.12 1.34; H5 0.29 2.67 2.18; Al(s) -0.07 -1.15 0.26; Al(s) -0.77 1.49 0.11; Al(s) 1.90 2.16 0.09"}}, "notes": ["No barrier was sought between the gas and its adsorbed state."], "run_times": ["a search for a fragment's poses with the learned potential PET-MAD (95 atoms): 218 s on 16 vCPUs (AMD EPYC).", "a search for a step's saddles with the learned potential PET-MAD (95 atoms): 654 s on 16 vCPUs (AMD EPYC).", "rev-vdW-DF2 search for a saddle and its ends in our DFT code, with the learned potential PET-MAD choosing the steps, 2 runs (95 atoms): 414 to 1,138 s each on 16 vCPUs (AMD EPYC, Intel Xeon).", "rev-vdW-DF2 relaxation of a slab in our DFT code (90 atoms): 31 s on 16 vCPUs (AMD EPYC).", "rev-vdW-DF2 single point on a slab in our DFT code, with a search for lower electronic states, 3 runs (90 to 95 atoms): 43 to 650 s each on 16 vCPUs (Intel Xeon).", "r²SCAN+rVV10 single point on a slab in our DFT code, with a search for lower electronic states, 2 runs (90 to 95 atoms): 135 to 213 s each on 16 vCPUs (AMD EPYC, Intel Xeon).", "optB88-vdW single point on a slab in our DFT code, with a search for lower electronic states, 2 runs (90 to 95 atoms): 32 to 46 s each on 16 vCPUs (AMD EPYC).", "RPBE single point on a slab in our DFT code, with a search for lower electronic states, 2 runs (90 to 95 atoms): 42 to 71 s each on 16 vCPUs (AMD EPYC, Intel Xeon).", "searches for saddles and their ends with a learned potential, and not DFT (95 atoms): 18 s on one shared H100.", "rev-vdW-DF2 force constants of an adsorbate by finite differences in our DFT code (95 atoms): 1,011 s on 16 vCPUs (Intel Xeon)."]}